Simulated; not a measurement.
{"formula": "La2AgZn", "space_group": "Fm-3m", "property": "plasma frequency and Fermi velocity", "method": {"name": "r²SCAN", "program": "The DFT code and BoltzTraP2 26.3.1", "known_error": "In our tests on 28 metals, its plasma frequencies missed the measured ones by 13% in the median and were mostly too high, most of all in the magnets Fe and FeSn, at 1.7 and 2.6 times the measured."}, "notes": ["BoltzTraP2 interpolated the bands from 165 irreducible k-points. The sums over the Fermi surface are at 300 K, without spin–orbit coupling. The plasma frequency is Drude's, unscreened. All electrons are taken to have one mean free path λ, which isn't calculated. Correlations that make electrons heavier are left out."], "caution": "The crystal's structure or ground state is in some doubt; see the notes after the results.", "structure": {"cell": {"a": 7.586}, "sites": [["La", "8c", 0.25, 0.25, 0.25], ["Ag", "4a", 0, 0, 0], ["Zn", "4b", 0.5, 0.5, 0.5]], "relaxed_in": "r²SCAN", "starting_structure": "a calculated one from the Materials Project"}, "values": {"plasma_frequency_eV": 4.22, "rms_fermi_velocity_1e5_m_per_s": 4.03, "resistivity_times_mean_free_path_1e-16_ohm_m2": 13.4}, "ground_state": {"method": "r²SCAN", "program": "dft", "energy_above_hull_meV_per_atom": 19, "magnetic_order": "none", "kind_of_order_is_decided_in_this_method": false}, "notes_on_the_results": {"notes": ["On their own k-mesh, these sums have 1.14 states per eV and atom at the Fermi level.", "The remaining notes are on the crystal's structure and ground state.", "Another structure of this formula, one built by analogy with a form of Tb₂AgZn, in space group P4/mmm, lies 16 meV per atom below the crystal.", "The magnetic order is undecided, since the lowest states are too close to rank with confidence."]}, "run_times": {"this_property": ["r²SCAN single point with band energies, 5 runs (4 atoms, 432 k-points): from 6 s (bands at 35 k-points) to 22 s (bands at 320 k-points) on 4 vCPUs (AMD EPYC), summing to 65 s.", "BoltzTraP2, band interpolation and Boltzmann transport, 3 runs (4 atoms, 5 bands): from 6 s (35 irreducible k-points) to 6 s (165 irreducible k-points) on 4 vCPUs (AMD EPYC), summing to 18 s.", "Together these used 5.5 vCPU-minutes."]}}